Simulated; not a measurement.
{"formula": "Sc5Sn3", "space_group": "I4/mcm", "property": "electric field gradients and quadrupole couplings", "method": {"name": "r²SCAN", "program": "dft", "known_error": "In our tests on 74 crystals, none a known magnet or with a U, 83 quadrupole couplings lay typically 10% from the measured ones, but small ones can be far off, and in four salts with nearly degenerate d orbitals Fe's Mössbauer splittings were mostly 1.6 to 3 times too large."}, "notes": ["The gradients are for atoms at rest. Vzz is the tensor's principal value of largest size. A coupling is the size of eQVzz/h, for the isotope's tabulated quadrupole moment Q (Stone, IAEA, INDC(NDS)-0833, 2021). A site's number counts its element's sites in the structure's order.", "Spin–orbit coupling is left out, which can move the gradients at and beside Sn. In our tests it moved some heavy elements' by next to nothing, and Bi's in Bi₂Se₃ by over half.", "The gradients are those of the magnetic state, whose order, uneven filling of the orbitals or slight distortion can give a site a gradient or an asymmetry that the structure's symmetry forbids. Where it makes a site's atoms differ, the largest is given. An NQR line leaves out the hyperfine field of that order, which would split it.", "The remaining notes are on the crystal's structure and ground state.", "r²SCAN can give a metal moments that are too large, or that the real one lacks, and can choose the wrong order."], "caution": "Some of these results are doubtful; see the notes after them.", "structure": {"cell": {"a": 11.295, "c": 5.842}, "sites": [["Sc", "4b", 0, 0.5, 0.25], ["Sc", "16k", 0.0799, 0.221, 0], ["Sn", "4a", 0, 0, 0.25], ["Sn", "8h", 0.1614, 0.6614, 0]], "relaxed_in": "r²SCAN", "starting_structure": "a guess, made by putting other elements into a known structure and scaling its cell"}, "values": {"sites": {"Sc1": {"Vzz_1e21_V_per_m2": 0.0}, "Sc2": {"Vzz_1e21_V_per_m2": 1.44, "asymmetry": 0.45, "Vzz_axis": "along c", "isotope": "45Sc", "quadrupole_coupling_size_MHz": 7.66, "highest_NQR_line_MHz": 1.61}, "Sn1": {"Vzz_1e21_V_per_m2": 18.3, "asymmetry": 0.0}, "Sn2": {"Vzz_1e21_V_per_m2": 10.7, "asymmetry": 0.95}}}, "ground_state": {"method": "r²SCAN", "program": "dft", "energy_above_hull_meV_per_atom": 31, "magnetic_order": "ferromagnetic"}, "notes_on_the_results": {"notes": ["At Sc1, Vzz is under 0.005 in size, and is counted as zero.", "At Sn1 and Sn2, a coarser mesh of k-points may change the gradient by up to a quarter, or by 0.04 × 10²¹ V/m² where it is small.", "Where the asymmetry is near 1, Vzz's sign and axis say little.", "The remaining notes are on the crystal's structure and ground state.", "The crystal lies 31 meV per atom above another structure of this formula, a measured one (COD 8104090) in space group P6_3/mcm."]}, "run_times": {"this_property": ["r²SCAN single point with electric field gradients, 2 runs (16 atoms, spin-polarised): 3.0 min (648 k-points) and 7.5 min (320 k-points) on 16 vCPUs (Intel Xeon)."]}}